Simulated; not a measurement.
{"material": "amorphous Si₉₃Zr₇ oxynitride with 20% N", "nominal_atomic_percent": {"N": 12.9, "O": 51.61, "Si": 33.0, "Zr": 2.48}, "how_its_cells_were_made": "The learned potential PET-MAD-S 1.6 cooled 6 melts of about 99 atoms (starting temperature 4200 to 4500 K) at 92 to 99 K/ps, with its pressure corrected to DFT's, to 45% of their starting temperature, and then to 300 K in a few ps. VASP, in r²SCAN+rVV10 without spin, then relaxed each glass's atoms and volume at 0 K. Springs kept the hot anions from pairing. So fast a quench leaves more disorder than a real glass has, and the composition may really crystallise or unmix.", "cell": "Number 5 of 6. One cell's values scatter about the glass's.", "atoms_in_the_cell": {"N": 12, "O": 50, "Si": 32, "Zr": 2}, "structure": {"method": "A learned potential's quench, last relaxed in r²SCAN+rVV10 by our DFT code.", "cubic_cell_side_angstrom": 11.385, "positions_angstrom": {"N": [[7.37, 8.35, 4.66], [2.45, 9.73, 9.15], [4.98, 2.73, 0.25], [4.52, 5.41, 10.32], [1.81, 4.7, 3.94], [4.07, 3.77, 5.55], [0.74, 9.75, 3.08], [4.62, 3.17, 9.23], [8.62, 10.93, 0.91], [11.13, 0.42, 6.66], [1.57, 0.53, 4.62], [9.52, 10.12, 5.83]], "O": [[9.09, 7.63, 6.55], [10.09, 8.15, 4.08], [4.29, 5.48, 7.64], [3.25, 9.92, 5.0], [3.17, 8.26, 6.98], [5.52, 4.74, 1.67], [10.1, 9.29, 8.33], [6.34, 4.0, 7.22], [5.8, 0.79, 10.09], [7.83, 8.46, 1.97], [1.65, 9.73, 0.4], [1.3, 7.1, 8.37], [6.34, 2.38, 5.08], [11.34, 4.62, 8.1], [4.15, 9.83, 0.21], [5.46, 9.33, 2.65], [2.23, 4.7, 9.08], [1.92, 5.27, 6.53], [8.77, 3.86, 8.37], [9.72, 4.48, 10.43], [3.03, 7.65, 10.72], [10.31, 0.46, 3.9], [7.1, 2.52, 1.84], [4.82, 8.01, 4.98], [0.96, 0.53, 1.98], [2.3, 7.43, 4.59], [3.19, 0.86, 9.95], [3.25, 10.78, 2.51], [6.07, 6.79, 3.05], [1.52, 2.74, 6.05], [5.61, 0.24, 1.4], [9.96, 6.54, 8.75], [5.22, 7.18, 0.75], [10.33, 8.65, 1.52], [4.57, 11.12, 8.03], [6.23, 8.25, 7.14], [0.77, 7.02, 2.65], [6.93, 0.95, 7.7], [2.25, 0.57, 7.41], [0.82, 9.32, 6.96], [5.35, 7.94, 9.61], [4.2, 0.97, 4.77], [7.94, 7.84, 9.03], [3.42, 6.37, 2.48], [4.66, 2.72, 3.04], [6.06, 5.96, 5.73], [8.97, 1.69, 5.67], [6.77, 10.06, 9.0], [7.03, 4.33, 10.46], [8.32, 2.05, 10.45]], "Si": [[2.05, 6.24, 3.44], [1.27, 1.15, 6.24], [1.9, 8.55, 7.92], [3.32, 8.36, 5.37], [4.81, 2.5, 4.64], [5.45, 4.04, 10.58], [5.59, 3.11, 1.81], [4.48, 1.83, 10.26], [6.52, 8.49, 8.69], [6.66, 8.29, 3.08], [10.79, 10.12, 7.05], [6.04, 0.04, 8.64], [0.4, 0.05, 3.48], [4.96, 6.22, 2.04], [4.73, 10.35, 1.64], [3.11, 11.31, 4.29], [9.3, 7.87, 8.16], [1.64, 10.45, 1.81], [8.4, 3.57, 10.04], [8.94, 9.44, 1.39], [9.85, 0.4, 5.47], [1.34, 5.49, 7.98], [3.83, 4.65, 8.95], [3.06, 11.28, 8.61], [2.84, 9.25, 10.77], [9.99, 4.94, 8.87], [4.55, 7.03, 10.69], [2.27, 4.12, 5.4], [6.18, 7.57, 5.69], [11.22, 8.3, 2.89], [9.0, 8.59, 5.21], [5.18, 4.79, 6.45]], "Zr": [[7.48, 2.51, 6.68], [7.32, 1.01, 0.53]]}}, "density": {"method": "The volume that VASP's r²SCAN+rVV10 gave after the learned potential's quench.", "known_error": "It was 4% from the measured density (root mean square) in 45 oxide glasses and dense films.", "caution": "Some of these results are doubtful; see the notes after them.", "g_per_cm3": 2.31, "notes_on_the_results": {"caution": ["In this cell, 9.9% of the volume lies over 2.2 Å from any atom, where another cell of this glass has 2%. Such holes can put the density, the conductivity and the dielectric constants far under a dense film's."]}}, "thermal_conductivity": {"method": "Calculated by the harmonic theory of Allen and Feldman, in r²SCAN+rVV10 without spin, by our plane-wave PAW DFT code. That relaxed the cell's atoms again at its volume, to 0.003 eV/Å, and found its force constants by perturbation theory, at 500 eV and Γ. They were interpolated to 4×4×4 wavevectors, with the long-ranged forces of the Born charges. A mode's diffusivity sums its couplings to the others by the heat flux, and we gave that sum's delta function a Gaussian's standard deviation of 1.6 meV, which is four spacings of the lower half of the modes. The modes have Bose–Einstein statistics, and the structure is frozen at every temperature. Anharmonicity, the long free paths of sound waves, any electrons' heat and a film's interfaces are left out.", "known_error": "It usually reads low, and it failed its check on films. For about 55 bulk oxide glasses at room temperature, it gave a median 0.8 of the measured value, and 0.65 to 1.1 for eight in ten. About a quarter of those were measured as diffusivities, which we multiplied by our own heat capacities. For 19 oxide and nitride films the median was 0.8 too, but that range was 0.5 to 1.6, and it predicted the changes between one laboratory's films no better than assuming none. In–Zn and In–Ga–Zn oxides read 0.45 to 0.75, and no oxide of Hf or Zr could be checked. Other temperatures are nearly unchecked, and the cold values can be much lower still, as Si₃N₄'s was at 100 K.", "at_300_k_w_per_m_k": 0.785, "along_x_y_and_z_at_300_k_w_per_m_k": [0.772, 0.861, 0.722], "by_temperature_w_per_m_k": {"100 K": 0.367, "150 K": 0.527, "200 K": 0.64, "250 K": 0.722, "300 K": 0.785, "400 K": 0.873, "500 K": 0.928, "600 K": 0.965}}, "dielectric_response": {"method": "Perturbation theory in r²SCAN+rVV10 by our DFT code, on a shifted 2×2×2 mesh, with the ions' part from the harmonic modes at Γ. One soft mode can dominate that part in a cell.", "known_error": "These weren't themselves checked against measurements. In 356 oxide cells both constants were a median 2% above those of a method in VASP, whose static constant erred by about 25% against measured oxides. That one was 1.6 to 1.8 times too high for five of nine films with much La or Zr, and only 0.4 to 0.6 of the four highest measured constants, those of Nb₂O₅, SrTa₂O₆, LaLuO₃ and a bismuth borate.", "electronic_dielectric_constant": 2.4, "static_dielectric_constant": 4.58, "mean_born_charges_e": {"N": -1.98, "O": -1.72, "Si": 3.16, "Zr": 4.27}}, "run_times": ["r²SCAN+rVV10 relaxation, perturbation theory with a field and Allen–Feldman sums in our DFT code (96 atoms): 400 s on 16 vCPUs (AMD EPYC)."]}